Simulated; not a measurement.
{"formula": "Ge5Te4Se", "space_group": "I4/mmm", "property": "effective masses", "method": {"name": "HSE06 with spin–orbit coupling and without phonons, as the bare bands' conductivity masses, averaged over each edge's carriers at 300 K", "program": "dft"}, "notes": ["Coordinates of k are in the reciprocal axes of the conventional cell."], "caution": "Some of these results are doubtful; see the notes after them.", "values": {"electron_mass_mₑ": 0.14, "electron_mass_in_the_lightest_direction_mₑ": 0.084, "electron_mass_in_the_heaviest_direction_mₑ": 0.22, "electron_density_of_states_mass_mₑ": 0.48, "effective_density_of_conduction_states_at_300_K_per_cm3": 8.5e+18, "hole_mass_mₑ": 0.034, "hole_mass_in_the_lightest_direction_mₑ": 0.032, "hole_mass_in_the_heaviest_direction_mₑ": 0.041, "hole_density_of_states_mass_mₑ": 0.14, "effective_density_of_valence_states_at_300_K_per_cm3": 1.3e+18}, "structure": {"cell": {"a": 4.158, "c": 29.33}, "sites": [["Ge", "2a", 0, 0, 0], ["Ge", "4e", 0, 0, 0.2013], ["Ge", "4e", 0, 0, 0.4046], ["Te", "4e", 0, 0, 0.0994], ["Te", "4e", 0, 0, 0.3012], ["Se", "2b", 0, 0, 0.5]], "relaxed_in": "r²SCAN+rVV10", "starting_structure": "a calculated one from the Materials Project"}, "ground_state": {"method": "r²SCAN+rVV10", "program": "dft", "energy_above_hull_meV_per_atom": 70, "magnetic_order": "none"}, "notes_on_the_results": {"notes": ["Electrons at 300 K, from the DFT code's levels in HSE06, with spin–orbit coupling. The sums are on a k-mesh of 282,752 points, which is filled where there are carriers. HSE06's levels were found at 1,593 distinct points, and give a gap of 0.25 eV. The electrons lie in four valleys at the zone-boundary point k = (0.5, 0, 0.5).", "Over all their valleys, the conductivity mass is 0.22 mₑ in the ab plane and 0.084 along c, with a harmonic mean of 0.14. The density-of-states mass is 0.48 mₑ, and so the complexity factor is 6.2, which is that mass over the conductivity mass's harmonic mean in all three directions, both unrounded, to the power 3/2. Among the calculated states within 0.1 eV of the edge, the next band lies at least 0.05 eV higher at the same wavevector.", "By our limits, HSE06 was made self-consistent on a thinned k-mesh here. In our tests such a mesh left light masses up to 7% off where the direct gap was under 0.8 eV.", "The least direct gap is only 0.25 eV. Light masses often go nearly as that gap, and then share HSE06's error in it. Their mean at 300 K can be well above the mass at the edge itself.", "These values aren't quite converged: between two k-meshes the masses differ by up to 7%, and the complexity factors by up to 6%.", "Holes at 300 K, from the DFT code's levels in HSE06, with spin–orbit coupling. The sums are on a k-mesh of 540,800 points, which is filled where there are carriers. HSE06's levels were found at 416 distinct points, and give a gap of 0.25 eV. The holes lie in four valleys at the zone-boundary point k = (0.5, 0, 0.5).", "Over all their valleys, the conductivity mass is 0.032 mₑ in the ab plane and 0.041 along c, with a harmonic mean of 0.034. The density-of-states mass is 0.14 mₑ, and so the complexity factor is 8.1, which is that mass over the conductivity mass's harmonic mean in all three directions, both unrounded, to the power 3/2. Among the calculated states within 0.1 eV of the edge, the next band lies at least 0.24 eV lower at the same wavevector.", "The remaining notes are on the crystal's structure and ground state.", "In r²SCAN+rVV10, a gap as narrow as this crystal's is often half the real one, or less."], "on_the_method": {"known_error": "We have no test on so narrow a gap, and in our tests on 15 crystals without moments and with gaps over 1 eV, HSE06's electron masses were typically 10% from the measured ones, while holes' are less sure."}}, "run_times": {"this_property": ["HSE06 single point with band energies, 4 runs (10 atoms, 81 k-points): from 40 s (bands at 3 k-points) to 53 s (bands at 6 k-points) on 16 vCPUs (AMD EPYC), summing to 3.0 min.", "r²SCAN single point with band energies, 2 runs (10 atoms, 25 k-points, bands at 49 k-points): 11 to 12 s each on 4 vCPUs (AMD EPYC).", "r²SCAN+SOC single point with band energies, 3 runs (10 atoms, 25 k-points): from 22 s (bands at 25 k-points) to 35 s (bands at 49 k-points) on 32 vCPUs (AMD EPYC), summing to 89 s.", "HSE06+SOC single point with band energies, 270 runs (10 atoms, 25 k-points): from 55 s (bands at 2 k-points) to 3.3 min (bands at 8 k-points) on 32 vCPUs, summing to 7.6 h.", "Together these used 244 vCPU-hours."]}}